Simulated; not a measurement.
{"formula": "HfNbFe2", "space_group": "Fm-3m", "property": "plasma frequency and Fermi velocity", "method": {"name": "r²SCAN", "program": "The DFT code and BoltzTraP2 26.3.1", "known_error": "In our tests on 28 metals, its plasma frequencies missed the measured ones by 13% in the median and were mostly too high, most of all in the magnets Fe and FeSn, at 1.7 and 2.6 times the measured."}, "notes": ["BoltzTraP2 interpolated the bands from 168 irreducible k-points. The sums over the Fermi surface are at 300 K, without spin–orbit coupling, averaged over magnetic domains. The plasma frequency is Drude's, unscreened. All electrons are taken to have one mean free path λ, which isn't calculated. Correlations that make electrons heavier are left out.", "These are the figures of the magnetic order that is given, and can change much with that order.", "The remaining notes are on the crystal's structure and ground state.", "r²SCAN puts the magnetic metals Cr, Fe and Co too low in energy beside many of their compounds, so one that has been made can seem unstable, most of all where that element is among its competing phases.", "r²SCAN can give a metal moments that are too large, or that the real one lacks, and can choose the wrong order."], "caution": "The crystal's structure or ground state is in some doubt; see the notes after the results.", "values": {"plasma_frequency_eV": 3.81, "rms_fermi_velocity_1e5_m_per_s": 3.61, "resistivity_times_mean_free_path_1e-16_ohm_m2": 12.9}, "structure": {"cell": {"a": 6.218}, "sites": [["Hf", "4a", 0, 0, 0], ["Nb", "4b", 0.5, 0.5, 0.5], ["Fe", "8c", 0.25, 0.25, 0.25]], "relaxed_in": "r²SCAN", "starting_structure": "a calculated one from the Alexandria database"}, "ground_state": {"method": "r²SCAN", "program": "dft", "energy_above_hull_meV_per_atom": 161, "magnetic_order": "antiferromagnetic"}, "notes_on_the_results": {"notes": ["On their own k-mesh, these sums have 0.64 states per eV and atom at the Fermi level.", "The remaining notes are on the crystal's structure and ground state.", "In its magnetic order, a distortion strains the crystal by up to 1.5%, which is averaged out in the structure that is given."]}, "run_times": {"this_property": ["r²SCAN single point with band energies, 3 runs (8 atoms, 2,048 k-points, spin-polarised): from 20 s (bands at 75 k-points) to 93 s (bands at 168 k-points) on 16 vCPUs, summing to 2.8 min.", "BoltzTraP2, band interpolation and Boltzmann transport, 2 runs (8 atoms, 12 bands): 5 s (75 irreducible k-points) and 5 s (168 irreducible k-points) on 4 vCPUs (AMD EPYC).", "Together these used 46 vCPU-minutes."]}}